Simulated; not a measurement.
{"formula": "HgCdBr4", "space_group": "P-4m2", "property": "electric field gradients and quadrupole couplings", "method": {"name": "r²SCAN+rVV10", "program": "dft", "known_error": "These runs use's own PAW data, which differ from the ground state's."}, "notes": ["The gradients are for atoms at rest. Vzz is the tensor's principal value of largest size. A coupling is the size of eQVzz/h, for the isotope's tabulated quadrupole moment Q (Stone, IAEA, INDC(NDS)-0833, 2021). A site's number counts its element's sites in the structure's order.", "Spin–orbit coupling is left out, which can move the gradients at and beside Hg. In our tests it moved some heavy elements' by next to nothing, and Bi's in Bi₂Se₃ by over half.", "We haven't compared a gradient at Hg with measurement, so the known error doesn't cover it.", "The remaining notes are on the crystal's structure and ground state.", "The gap of a halide in r²SCAN+rVV10 is typically 25 to 35% too narrow, by our tests.", "With spin–orbit coupling a gap in r²SCAN+rVV10 is usually too narrow, so it needn't be nearer the real one than the gap without."], "structure": {"cell": {"a": 4.162, "c": 11.249}, "sites": [["Hg", "1a", 0, 0, 0], ["Cd", "1c", 0.5, 0.5, 0.5], ["Br", "2g", 0, 0.5, 0.1449], ["Br", "2g", 0, 0.5, 0.6406]], "relaxed_in": "r²SCAN+rVV10", "starting_structure": "a calculated one from the Open Quantum Materials Database"}, "values": {"sites": {"Hg": {"Vzz_1e21_V_per_m2": -2.22, "asymmetry": 0.0, "Vzz_axis": "along c", "isotope": "201Hg", "quadrupole_coupling_size_MHz": 20.8, "highest_NQR_line_MHz": 10.4}, "Cd": {"Vzz_1e21_V_per_m2": -0.065, "asymmetry": 0.0}, "Br1": {"Vzz_1e21_V_per_m2": -33.4, "asymmetry": 0.47, "isotope": "79Br", "quadrupole_coupling_size_MHz": 249, "highest_NQR_line_MHz": 129}, "Br2": {"Vzz_1e21_V_per_m2": -25.1, "asymmetry": 0.57, "isotope": "79Br", "quadrupole_coupling_size_MHz": 188, "highest_NQR_line_MHz": 98.7}}}, "ground_state": {"method": "r²SCAN+rVV10", "program": "dft", "energy_above_hull_meV_per_atom": 66, "magnetic_order": "none"}, "run_times": {"this_property": ["r²SCAN+rVV10 single point with electric field gradients (6 atoms, 196 k-points): 17 s on 4 vCPUs (Intel Xeon)."]}}